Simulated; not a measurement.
{"formula": "C7H9LiO9S", "space_group": "P-1", "property": "band gap under pressure", "method": {"name": "r²SCAN+rVV10, from cells of slightly less and more volume with the shape and atoms relaxed, at 0 K", "program": "dft", "known_error": "In our tests of r²SCAN on nine mostly stiff crystals without moments, the gap's dE/d ln V was on average 1.0 eV from the measured one and its dE/dP 7 meV per GPa, though a soft crystal's error per GPa can be many times that."}, "notes": ["Its molecules, chains or layers are only weakly bound to one another, so the modulus, and any slope per GPa, is rough.", "The remaining notes are on the crystal's structure and ground state.", "The gap in r²SCAN+rVV10 is typically 20 to 30% too narrow, by our tests."], "structure": {"cell": {"a": 6.556, "b": 7.146, "c": 11.551, "alpha": 83.52, "beta": 78.67, "gamma": 68.61}, "sites": [["Li", "2i", 0.2222, 0.0243, 0.4801], ["H", "2i", -0.0054, 0.0854, 0.3256], ["H", "2i", 0.0503, 0.6353, 0.8133], ["H", "2i", 0.1418, 0.7254, 0.6033], ["H", "2i", 0.0856, 0.5984, 0.3669], ["H", "2i", 0.1581, 0.3434, 0.9007], ["H", "2i", 0.2435, 0.781, 0.1306], ["H", "2i", 0.3169, 0.6133, 0.3601], ["H", "2i", 0.3591, 0.3094, 0.3429], ["H", "2i", 0.4717, 0.3896, 0.1495], ["C", "2i", 0.1192, 0.1247, 0.1018], ["C", "2i", 0.2389, 0.1842, 0.888], ["C", "2i", 0.2312, 0.0514, 0.9859], ["C", "2i", 0.3463, 0.114, 0.778], ["C", "2i", 0.3342, 0.8416, 0.9703], ["C", "2i", 0.4555, 0.9046, 0.7633], ["C", "2i", 0.4464, 0.7707, 0.8596], ["O", "2i", 0.0331, 0.3225, 0.1078], ["O", "2i", 0.056, 0.8675, 0.5931], ["O", "2i", 0.1045, 0.0094, 0.1894], ["O", "2i", 0.1962, 0.2412, 0.5812], ["O", "2i", 0.2416, 0.484, 0.6957], ["O", "2i", 0.241, 0.5376, 0.331], ["O", "2i", 0.328, 0.7066, 0.0591], ["O", "2i", 0.4355, 0.1568, 0.344], ["O", "2i", 0.4348, 0.7656, 0.4105], ["S", "2i", 0.3369, 0.2793, 0.6534]], "relaxed_in": "r²SCAN+rVV10", "starting_structure": "a measured one from the Crystallography Open Database"}, "values": {"gap_slope_with_pressure_meV_per_GPa": 113, "gap_slope_with_log_volume_eV": -1.93, "least_direct_gap_slope_with_log_volume_eV": -1.95, "hydrostatic_bulk_modulus_GPa": 17.1}, "ground_state": {"method": "r²SCAN+rVV10", "program": "dft", "energy_above_hull_meV_per_atom": 110, "band_gap_eV": 3.23, "magnetic_order": "none"}, "notes_on_the_results": {"notes": ["With 2% less and more volume (steps of 0.02 in ln V), and the shape and atoms relaxed, the pressure changes by +0.36 and −0.32 GPa, which is a bulk modulus of 17.1 GPa. Each 1% of volume changes a by 0.36%, b by 0.59% and c by 0.49%, and the angles too.", "The r²SCAN+rVV10 gap changes by +42 meV when squeezed and by −35 meV when stretched, so dE/d ln V is −1.93 eV and dE/dP is 112.8 meV per GPa.", "The gap stays direct, so the least direct gap has nearly the same slope.", "The remaining notes are on the crystal's structure and ground state.", "Its volume ends 7% smaller than in the measured structure from which it began. The calculation leaves out thermal and zero-point expansion."]}, "run_times": {"this_property": ["r²SCAN+rVV10 relaxation in a fixed cell, 11 runs (54 atoms, 90 k-points): from 42 s (1 step) to 2.1 min (8 steps) on 16 vCPUs, summing to 13 min.", "r²SCAN+rVV10 single point with band energies, 3 runs (54 atoms, 24 k-points, bands at 41 k-points): 10 to 36 s each on 16 vCPUs, summing to 71 s.", "Together these used 3.7 vCPU-hours."]}}